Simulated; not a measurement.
{"formula": "BaBiO3", "space_group": "Pm-3m", "property": "surface energy and work function", "of": {"face": "(1 0 0)", "termination": "half a plane of BiO2, with BaO at 2.18 Å beneath it as cut"}, "method": {"name": "r²SCAN on a slab", "program": "dft", "known_error": "In our r²SCAN tests, work functions were 0.2 eV too low on average and up to 0.7 (37 faces of 16 crystals), and five elements' mean surface energies within 21% of measurement; compounds' are untested."}, "notes": ["The surface stress is rough: in our test on one face of a metal, it went from 0.8 to 1.9 N/m with the mesh and the thickness.", "The cut leaves half of one plane on each side, and a face that ends in a whole plane can have very different values.", "The cut breaks 21.0 Ba–O (3.09 Å) and 10.5 Bi–O (2.18 Å) bonds per nm², for the two new faces together.", "The slab is bare and stoichiometric. A learned potential (PET-OMat) chose its cut and starting positions, from which r²SCAN relaxed it, with its middle held. A reconstruction may have been missed, and no other thickness was tried.", "The values leave out spin–orbit coupling."], "caution": "The crystal's structure or ground state is in some doubt; see the notes after the results.", "structure": {"cell": {"a": 4.369}, "sites": [["Ba", "1a", 0, 0, 0], ["Bi", "1b", 0.5, 0.5, 0.5], ["O", "3c", 0, 0.5, 0.5]], "relaxed_in": "r²SCAN", "starting_structure": "a calculated one from the Materials Project", "slab": {"atoms": 40, "thickness_A": 17.5, "surface_cell": {"a": 4.37, "b": 8.74, "gamma": 90.0}}}, "values": {"surface_energy_J_per_m2": 0.66, "work_function_eV": 4.76, "tensile_surface_stress_averaged_over_directions_N_per_m": 1.6, "outer_atoms_move_out_from_slab_middle_A": {"Bi": -0.12, "O": -0.56}}, "ground_state": {"method": "r²SCAN", "program": "dft", "energy_above_hull_meV_per_atom": 27, "magnetic_order": "none"}, "notes_on_the_results": {"notes": ["Another cut of this face gives 0.74 J/m², as the mean of its two sides.", "The remaining notes are on the crystal's structure and ground state.", "The crystal lies 27 meV per atom above another structure of this formula, a measured one (COD 2100570) in space group C2/m.", "By the formula's charges, its Bi has a partly filled s shell, so in the real crystal those ions may split into two valences and open a gap. In our tests BaBiO₃, SrBiO₃ and BiO₂ were metals with one Bi site, but had gaps in lower forms with two."]}, "run_times": {"this_property": ["The learned potential PET-OMat, first guess at the structure, which DFT may not use (5 atoms): 8 s on 4 vCPUs (AMD EPYC).", "The learned potential PET-OMat, screening and relaxations of candidate slabs, 3 runs (at most 112 atoms): from 52 s (1 face) to 3.9 min (7 faces) on 16 vCPUs, summing to 6.0 min.", "r²SCAN relaxation in a fixed cell (25 atoms, 54 k-points, cell with vacuum, 6 steps): 4.0 min on 4 vCPUs (Intel Xeon Platinum 8488C).", "r²SCAN relaxation in a fixed cell, 5 runs (cell with vacuum): from 19 s (20 atoms, 81 k-points, 5 steps) to 2.7 min (60 atoms, 20 k-points, 6 steps) on 16 vCPUs (AMD EPYC), summing to 8.7 min.", "r²SCAN single point, 7 runs: from 17 s (20 atoms, 169 k-points, cell with vacuum) to 1.9 min (60 atoms, 42 k-points, cell with vacuum) on 16 vCPUs (AMD EPYC), summing to 8.1 min.", "r²SCAN single point, 4 runs: from 16 s (5 atoms, 2,535 k-points) to 40 s (5 atoms, 2,457 k-points) on 4 vCPUs, summing to 2.2 min.", "Together these used 6.5 vCPU-hours.", "These runs were for 6 cuts of its faces together."]}}